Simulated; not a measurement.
{"material": "amorphous SiO₂/largely crystalline HfO₂ with an oxide layer of 50% B and 50% V", "family": "dipole layers between amorphous silica and largely crystalline hafnia", "design": {"dopant": "B", "codopant": "V", "share": 50}, "added_cations_1e14_per_cm2": {"B": 3.63, "V": 3.63}, "method": "Learned potentials made this structure. NEP89 quenched the two films, and PET-MAD relaxed them, and then, with every mass set to 25 u, melted the middle of the stack at 5000 K, held it at 3200 K for 4.5 ps, cooled it to 1400 K in 9 ps and then to 100 K, and relaxed it. r²SCAN at 500 eV (PAW, Γ point, dipole correction) then relaxed it for up to 12 steps, towards 0.12 eV/Å. Atoms tagged 0 stayed where the potentials put them, and those tagged 2 moved as one body. The undoped stacks' and crystalline oxides' values were calculated beforehand in the DFT code, with the same PAW files. A threshold shift is the vacuum step of a blank, which is the same stack with a layer of HfO₂, less this stack's.", "check_against_measurements": "This method missed its check: for six elements, differences between mean shifts were 0.32 V off, where 0.25 was allowed and predicting no change gives 0.44. That supports a large change's direction, and not its size. The other quantities are unchecked. No measured shift was compared for B. No measured shift was compared for V.", "limits": "There is no silicon channel, gate metal or fixed charge, and the layer was put at the interface by hand. The potentials have no explicit long-range electrostatics. PET-MAD's energies favour large dipoles more than r²SCAN's do, so it probably exaggerates differences between layers. The slab's free faces can set its gap. The melt's height is fixed by an assumed volume for each oxide, which the added thickness mostly repeats.", "note": "This is one small glass. Its step scatters from glass to glass by 0.6 to 1.2 V, depending on the layer, so only the mean of many is a prediction. A state's shares are as the DFT code divides it among the atoms, and another division would give other shares.", "zero_of_the_shifts": "The blank only adds HfO₂ to HfO₂, which should shift nothing, yet its vacuum step lies 0.26 ± 0.05 V from that of the stack with no layer, for an unknown cause. So the zero of these shifts is unsure by about that much, and those from the blank were mostly more negative than the measured ones. This layer's mean shift is negative from the blank and positive from the stack with no layer, so the calculation doesn't show which way it moves a threshold.", "threshold_shift_of_all_cells_V": {"mean": -0.164, "standard_error": 0.074, "cells": 119, "mean_from_the_stack_with_no_layer": 0.111}, "r2SCAN": {"vacuum_step_hafnia_less_silica_eV": -1.344, "slab_gap_eV": 2.199, "highest_filled_state_shares": {"O": 0.95, "Si": 0.0, "Hf": 0.03, "B": 0.01, "V": 0.0}, "lowest_empty_state_shares": {"O": 0.28, "Si": 0.0, "Hf": 0.03, "B": 0.0, "V": 0.68}, "threshold_shift_V": -0.316, "largest_force_left_eV_per_angstrom": 0.109, "dopants": {"B": {"effective_coordination_number": 2.95, "oxygen_bond_angstrom": 1.368, "share_of_its_oxygens_on_Si": 0.2, "share_of_its_oxygens_on_Hf": 0.7}, "V": {"effective_coordination_number": 3.75, "oxygen_bond_angstrom": 1.731, "share_of_its_oxygens_on_Si": 0.06, "share_of_its_oxygens_on_Hf": 0.88}}, "Si_O_Si_bridges": 46, "oxygens_on_one_Si": 4, "O_O_bonds": 0}, "structure_from_the_learned_potentials": {"cell_angstrom": [10.5, 10.5, 29.0], "elements": "O O O O O O Si O O O O Si O Si O O O O O O Si Si O O O Si O O Si Si O O Si O O O Si Si O O O Si O Si O Si O O O O O Si Si Si O O Si Si O Si O Si O Si O O O Si O O O Si O Hf Hf O O Hf O Hf Hf O O Hf O O Hf O O O O O Hf Hf Hf O O O O O O Hf O Hf O O O Hf O Hf O Hf Hf Hf O O Hf O O O O O O Hf O O O O O O O O Hf O O O Hf Hf O O Hf Hf O O B B V O O O O O V O V B O V O O O O O B O O O O", "tags": "011100101001001010101011100101000010110010110100011001110010010011011101122211221122222221111111222122221222111221111121211112221121122121222111111111111111111111111111", "positions_angstrom": [[5.513, 0.102, 5.372], [9.694, 0.706, 9.701], [10.414, 6.418, 11.905], [6.353, 6.94, 9.98], [1.048, 9.253, 6.136], [4.401, 6.578, 8.26], [4.32, 3.384, 9.467], [0.268, 1.223, 5.331], [6.044, 0.628, 12.624], [9.171, 1.807, 7.317], [7.974, 6.078, 5.203], [5.112, 1.861, 13.008], [6.774, 4.021, 6.181], [9.333, 6.546, 7.945], [8.229, 10.259, 11.691], [2.059, 8.61, 8.449], [10.019, 8.769, 10.578], [5.366, 3.629, 8.263], [9.354, 6.507, 9.535], [2.837, 3.448, 8.823], [5.187, 7.64, 9.139], [8.251, 4.642, 5.982], [4.497, 4.561, 10.593], [8.158, 7.288, 11.821], [5.76, 3.144, 12.25], [6.03, 10.327, 8.386], [4.247, 4.987, 6.218], [6.345, 0.049, 9.955], [10.263, 1.562, 8.47], [2.61, 8.732, 9.982], [8.074, 7.434, 7.39], [4.642, 2.486, 5.964], [9.298, 1.867, 5.697], [9.106, 3.44, 5.26], [0.185, 0.356, 12.156], [2.879, 0.58, 5.871], [6.642, 10.153, 11.52], [1.481, 6.187, 11.604], [4.71, 0.629, 7.846], [7.489, 8.835, 5.276], [3.603, 1.379, 12.588], [4.408, 0.924, 6.256], [1.963, 7.516, 10.822], [3.058, 1.252, 11.05], [7.22, 0.104, 7.333], [5.083, 4.604, 12.115], [5.75, 8.758, 8.149], [9.016, 5.047, 7.371], [2.831, 7.26, 6.315], [1.808, 2.265, 10.919], [2.554, 10.257, 10.596], [1.318, 0.357, 6.252], [1.547, 7.996, 7.042], [1.56, 3.462, 9.85], [4.028, 4.703, 13.334], [1.565, 4.873, 10.656], [7.268, 7.373, 5.956], [4.265, 6.544, 6.638], [6.07, 8.689, 11.928], [5.257, 3.793, 6.65], [1.049, 0.831, 7.788], [6.595, 7.207, 11.558], [5.643, 7.14, 5.996], [7.098, 10.354, 5.721], [4.298, 1.906, 10.184], [4.178, 8.409, 10.106], [0.276, 7.023, 7.325], [9.676, 10.288, 11.019], [5.994, 5.935, 12.337], [0.228, 3.04, 9.036], [8.124, 0.929, 5.059], [9.482, 7.283, 10.939], [3.695, 2.149, 19.495], [0.436, 1.862, 23.51], [0.437, 7.117, 23.508], [5.689, 3.015, 23.932], [6.851, 2.157, 19.776], [2.25, 0.222, 16.25], [9.19, 8.267, 23.933], [9.187, 9.702, 22.405], [2.074, 3.157, 18.467], [5.172, 5.85, 15.664], [2.181, 8.265, 23.935], [7.436, 7.118, 23.513], [7.436, 0.613, 21.924], [3.936, 0.613, 21.922], [2.186, 4.451, 22.412], [5.687, 8.266, 23.941], [9.187, 5.824, 23.882], [5.545, 4.454, 20.317], [3.007, 9.859, 17.985], [3.834, 7.044, 17.901], [5.961, 6.871, 17.434], [2.0, 8.002, 17.972], [8.43, 1.814, 16.519], [9.172, 4.945, 20.23], [7.44, 3.339, 22.117], [3.936, 5.864, 21.927], [0.44, 5.856, 21.929], [9.141, 10.354, 20.339], [0.438, 3.33, 22.119], [3.936, 7.115, 23.513], [5.684, 0.575, 23.879], [2.185, 9.7, 22.403], [8.016, 6.724, 18.27], [0.436, 8.58, 22.11], [2.189, 5.822, 23.883], [5.688, 4.455, 22.407], [10.45, 0.969, 16.481], [3.971, 0.248, 19.613], [10.03, 6.424, 15.352], [5.686, 9.703, 22.409], [9.19, 4.453, 22.411], [7.27, 5.615, 19.8], [5.715, 6.952, 19.558], [1.561, 8.703, 16.074], [1.036, 7.334, 14.617], [5.901, 10.102, 20.162], [2.184, 3.012, 23.94], [2.165, 7.063, 19.838], [3.937, 3.338, 22.122], [2.464, 2.058, 16.884], [2.169, 4.518, 20.259], [5.397, 3.125, 18.505], [8.004, 0.584, 18.226], [9.185, 0.572, 23.877], [3.937, 8.586, 22.124], [0.436, 0.606, 21.925], [0.637, 8.909, 13.44], [8.883, 3.683, 16.792], [7.435, 5.865, 21.929], [2.002, 6.188, 13.134], [9.285, 5.638, 16.972], [9.187, 3.014, 23.937], [5.685, 5.824, 23.881], [9.184, 1.573, 14.643], [7.437, 1.869, 23.506], [0.543, 5.701, 19.742], [7.436, 8.587, 22.122], [2.185, 0.57, 23.875], [3.935, 1.865, 23.508], [3.891, 5.899, 19.682], [2.15, 10.087, 20.369], [0.253, 6.866, 18.079], [6.455, 5.352, 15.363], [5.965, 3.048, 15.305], [0.441, 0.147, 19.853], [0.748, 1.666, 19.247], [5.158, 2.222, 14.592], [7.417, 6.118, 15.911], [0.561, 4.407, 18.166], [3.778, 4.356, 18.237], [3.696, 6.095, 14.448], [0.943, 0.568, 14.403], [5.536, 10.395, 16.496], [0.594, 10.227, 13.282], [5.196, 0.866, 17.928], [7.419, 0.578, 19.823], [6.927, 0.42, 15.752], [3.968, 7.595, 13.992], [6.433, 4.817, 18.093], [5.922, 8.801, 16.989], [0.501, 9.552, 18.616], [10.327, 1.078, 15.125], [4.09, 10.408, 15.52], [6.281, 2.749, 16.607], [2.436, 6.138, 15.604], [6.565, 4.154, 14.726]]}, "structure_after_r2SCAN": {"cell_angstrom": [10.5, 10.5, 29.0], "elements": "O O O O O O Si O O O O Si O Si O O O O O O Si Si O O O Si O O Si Si O O Si O O O Si Si O O O Si O Si O Si O O O O O Si Si Si O O Si Si O Si O Si O Si O O O Si O O O Si O Hf Hf O O Hf O Hf Hf O O Hf O O Hf O O O O O Hf Hf Hf O O O O O O Hf O Hf O O O Hf O Hf O Hf Hf Hf O O Hf O O O O O O Hf O O O O O O O O Hf O O O Hf Hf O O Hf Hf O O B B V O O O O O V O V B O V O O O O O B O O O O", "tags": "011100101001001010101011100101000010110010110100011001110010010011011101122211221122222221111111222122221222111221111121211112221121122121222111111111111111111111111111", "positions_angstrom": [[5.513, 0.102, 5.372], [9.74, 0.69, 9.719], [10.424, 6.374, 11.906], [6.353, 6.91, 9.971], [1.048, 9.253, 6.136], [4.401, 6.578, 8.26], [4.32, 3.359, 9.46], [0.268, 1.223, 5.331], [6.047, 0.558, 12.62], [9.171, 1.807, 7.317], [7.974, 6.078, 5.203], [5.085, 1.767, 12.996], [6.774, 4.021, 6.181], [9.333, 6.546, 7.945], [8.242, 10.212, 11.672], [2.059, 8.61, 8.449], [10.012, 8.718, 10.539], [5.366, 3.629, 8.263], [9.358, 6.459, 9.532], [2.837, 3.448, 8.823], [5.194, 7.635, 9.137], [8.251, 4.642, 5.982], [4.514, 4.509, 10.608], [8.171, 7.231, 11.817], [5.762, 3.068, 12.286], [6.03, 10.327, 8.386], [4.247, 4.987, 6.218], [6.349, 0.03, 9.956], [10.263, 1.562, 8.47], [2.614, 8.707, 9.978], [8.074, 7.434, 7.39], [4.642, 2.486, 5.964], [9.298, 1.867, 5.697], [9.106, 3.44, 5.26], [0.205, 0.19, 12.201], [2.879, 0.58, 5.871], [6.656, 10.1, 11.51], [1.493, 6.158, 11.603], [4.71, 0.629, 7.846], [7.489, 8.835, 5.276], [3.585, 1.307, 12.547], [4.408, 0.924, 6.256], [1.972, 7.498, 10.836], [3.041, 1.219, 11.017], [7.22, 0.104, 7.333], [5.106, 4.533, 12.124], [5.75, 8.758, 8.149], [9.016, 5.047, 7.371], [2.831, 7.26, 6.315], [1.798, 2.24, 10.9], [2.53, 10.234, 10.562], [1.318, 0.357, 6.252], [1.547, 7.996, 7.042], [1.557, 3.447, 9.842], [4.032, 4.629, 13.324], [1.572, 4.854, 10.647], [7.268, 7.373, 5.956], [4.265, 6.544, 6.638], [6.092, 8.631, 11.919], [5.257, 3.793, 6.65], [1.049, 0.831, 7.788], [6.608, 7.146, 11.551], [5.643, 7.14, 5.996], [7.098, 10.354, 5.721], [4.286, 1.876, 10.161], [4.181, 8.391, 10.112], [0.276, 7.023, 7.325], [9.694, 10.235, 11.012], [6.034, 5.853, 12.324], [0.222, 3.04, 9.029], [8.124, 0.929, 5.059], [9.49, 7.236, 10.933], [3.513, 1.754, 19.581], [0.272, 1.447, 23.577], [0.273, 6.702, 23.575], [5.525, 2.6, 23.998], [6.7, 1.775, 19.836], [2.068, -0.13, 16.348], [9.026, 7.851, 24.0], [9.023, 9.287, 22.471], [1.89, 2.762, 18.572], [5.085, 5.618, 15.712], [2.017, 7.849, 24.001], [7.272, 6.703, 23.58], [7.272, 0.198, 21.99], [3.772, 0.197, 21.988], [2.022, 4.036, 22.478], [5.523, 7.851, 24.007], [9.023, 5.409, 23.948], [5.375, 4.03, 20.374], [2.866, 9.453, 18.048], [3.717, 6.647, 17.985], [5.84, 6.556, 17.551], [1.87, 7.595, 18.003], [8.258, 1.472, 16.594], [9.02, 4.527, 20.309], [7.276, 2.924, 22.183], [3.772, 5.449, 21.993], [0.276, 5.44, 21.995], [8.978, 9.938, 20.391], [0.274, 2.914, 22.186], [3.772, 6.7, 23.579], [5.52, 0.16, 23.945], [2.021, 9.285, 22.47], [7.885, 6.327, 18.397], [0.272, 8.164, 22.177], [2.025, 5.407, 23.949], [5.524, 4.04, 22.474], [10.281, 0.617, 16.576], [3.799, -0.139, 19.682], [9.956, 6.012, 15.387], [5.522, 9.288, 22.476], [9.026, 4.038, 22.477], [7.119, 5.189, 19.863], [5.573, 6.559, 19.676], [1.35, 8.38, 16.138], [0.865, 7.066, 14.632], [5.738, 9.709, 20.207], [2.02, 2.596, 24.006], [2.016, 6.665, 19.878], [3.773, 2.923, 22.189], [2.295, 1.696, 16.984], [1.992, 4.123, 20.336], [5.212, 2.754, 18.562], [7.835, 0.193, 18.285], [9.021, 0.157, 23.944], [3.773, 8.171, 22.19], [0.272, 0.19, 21.992], [0.447, 8.689, 13.496], [8.713, 3.333, 16.905], [7.271, 5.45, 21.996], [2.008, 6.117, 13.135], [9.181, 5.286, 17.029], [9.023, 2.599, 24.003], [5.521, 5.409, 23.948], [9.044, 1.285, 14.732], [7.273, 1.454, 23.573], [0.381, 5.316, 19.81], [7.272, 8.171, 22.189], [2.021, 0.155, 23.942], [3.771, 1.45, 23.574], [3.745, 5.5, 19.746], [1.988, 9.697, 20.438], [0.104, 6.491, 18.142], [6.366, 5.103, 15.458], [5.853, 2.794, 15.372], [0.272, -0.26, 19.919], [0.552, 1.278, 19.342], [5.054, 2.027, 14.592], [7.33, 5.855, 16.025], [0.403, 4.04, 18.231], [3.589, 3.959, 18.309], [3.653, 5.972, 14.474], [0.812, 0.304, 14.499], [5.354, 10.073, 16.551], [0.487, 10.01, 13.343], [5.03, 0.522, 17.999], [7.253, 0.192, 19.879], [6.747, 0.1, 15.809], [4.033, 7.456, 14.058], [6.208, 4.48, 18.14], [5.725, 8.476, 17.05], [0.373, 9.167, 18.664], [10.183, 0.776, 15.224], [3.908, 10.138, 15.58], [6.114, 2.414, 16.663], [2.358, 6.004, 15.609], [6.497, 3.898, 14.853]]}, "run_times": ["melt and quench of 2 cells with the learned potential PET-MAD, 64 runs (168 atoms): 3,073 to 8,856 s each on 4 vCPUs (AMD EPYC, Intel Xeon).", "r²SCAN relaxation, 128 runs (168 atoms): 133 to 904 s each on 16 vCPUs (AMD EPYC, Intel Xeon).", "HSE06 single point, 4 runs (168 atoms): 426 to 1,150 s each on 16 vCPUs (AMD EPYC, Intel Xeon)."]}